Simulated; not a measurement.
{"formula": "K3Ag(SO4)2", "space_group": "P-3m1", "property": "electric field gradients and quadrupole couplings", "method": {"name": "r²SCAN", "program": "dft", "known_error": "In our tests on 74 crystals, 83 quadrupole couplings of various elements lay typically 10% from the measured ones, and within 25% four times in five, though small ones can be far off."}, "notes": ["The gradients are for atoms at rest. Vzz is the tensor's principal value of largest size. A coupling is the size of eQVzz/h, for the isotope's tabulated quadrupole moment Q (Stone, IAEA, INDC(NDS)-0833, 2021). A site's number counts its element's sites in the structure's order.", "The remaining notes are on the crystal's structure and ground state.", "r²SCAN puts Cu's and Ag's filled d levels too high, so such a compound's gap is typically 0.8 to 1.5 eV too narrow, and can close."], "structure": {"cell": {"a": 5.709, "c": 7.393}, "sites": [["K", "1a", 0, 0, 0], ["K", "2d", "1/3", "2/3", 0.3297], ["Ag", "1b", 0, 0, 0.5], ["S", "2d", "1/3", "2/3", 0.7803], ["O", "2d", "1/3", "2/3", 0.978], ["O", "6i", 0.192, 0.808, 0.7094]], "relaxed_in": "r²SCAN", "starting_structure": "a calculated one, made by putting other elements into a structure from the Materials Project or the Crystallography Open Database and relaxing it with the learned potential PET-OMat"}, "values": {"sites": {"K1": {"Vzz_1e21_V_per_m2": -1.33, "asymmetry": 0.0, "Vzz_axis": "along c", "isotope": "39K", "quadrupole_coupling_size_MHz": 1.94, "highest_NQR_line_MHz": 0.969}, "K2": {"Vzz_1e21_V_per_m2": 0.176, "asymmetry": 0.0, "Vzz_axis": "along c (towards a neighbouring O)", "isotope": "39K", "quadrupole_coupling_size_MHz": 0.256, "highest_NQR_line_MHz": 0.128}, "Ag": {"Vzz_1e21_V_per_m2": -1.39, "asymmetry": 0.0}, "S": {"Vzz_1e21_V_per_m2": -1.66, "asymmetry": 0.0, "isotope": "33S", "quadrupole_coupling_size_MHz": 2.79, "highest_NQR_line_MHz": 1.39}, "O1": {"Vzz_1e21_V_per_m2": 13.1, "asymmetry": 0.0, "isotope": "17O", "quadrupole_coupling_size_MHz": 8.11, "highest_NQR_line_MHz": 2.43}, "O2": {"Vzz_1e21_V_per_m2": 14.2, "asymmetry": 0.01, "isotope": "17O", "quadrupole_coupling_size_MHz": 8.76, "highest_NQR_line_MHz": 2.63}}}, "ground_state": {"method": "r²SCAN", "program": "dft", "energy_above_hull_meV_per_atom": 19, "magnetic_order": "none"}, "run_times": {"this_property": ["r²SCAN single point with electric field gradients (14 atoms, 240 k-points): 12 s on 4 vCPUs (Intel Xeon)."]}}